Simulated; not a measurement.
{"material": "amorphous Hf₄₂Ti₃₅La₁₈Si₅ oxide", "nominal_atomic_percent": {"Hf": 14.43, "La": 6.19, "O": 65.64, "Si": 1.72, "Ti": 12.03}, "how_its_cells_were_made": "The learned potential PET-MAD-S 1.6 cooled 6 melts of about 99 atoms (starting temperature 3700 to 4400 K) at 82 to 98 K/ps, with its pressure corrected to DFT's, to 45% of their starting temperature, and then to 300 K in a few ps. VASP, in r²SCAN+rVV10 without spin, then relaxed each glass's atoms and volume at 0 K. Springs kept the hot anions from pairing. So fast a quench leaves more disorder than a real glass has, and the composition may really crystallise or unmix.", "cell": "Number 4 of 6. One cell's values scatter about the glass's.", "atoms_in_the_cell": {"Hf": 14, "La": 6, "O": 65, "Si": 2, "Ti": 12}, "structure": {"method": "A learned potential's quench, last relaxed in r²SCAN+rVV10 by our DFT code.", "cubic_cell_side_angstrom": 10.903, "positions_angstrom": {"Hf": [[6.16, 1.76, 2.23], [5.25, 0.41, 5.08], [0.12, 1.21, 8.38], [2.46, 4.7, 10.18], [3.14, 3.82, 2.29], [7.48, 1.33, 7.57], [8.14, 3.25, 4.23], [4.77, 9.62, 2.21], [5.24, 6.55, 1.18], [10.88, 6.5, 10.68], [2.48, 0.93, 3.48], [3.62, 1.19, 10.6], [0.29, 8.12, 7.43], [5.3, 8.35, 6.01]], "La": [[8.71, 7.01, 4.85], [5.85, 3.98, 9.83], [10.75, 3.09, 2.09], [5.76, 9.47, 9.55], [3.4, 3.03, 7.1], [8.56, 1.16, 10.85]], "O": [[7.06, 4.89, 4.91], [3.89, 10.02, 6.32], [10.63, 3.3, 7.57], [4.21, 0.44, 8.67], [9.76, 4.74, 0.56], [5.38, 9.43, 4.24], [6.82, 10.75, 1.77], [3.26, 5.34, 3.64], [2.75, 9.91, 2.63], [10.86, 8.07, 9.45], [0.13, 9.14, 3.07], [1.86, 7.84, 4.22], [0.75, 10.06, 7.81], [3.1, 1.89, 1.53], [9.39, 10.23, 1.37], [9.36, 0.86, 7.45], [2.6, 9.01, 8.95], [7.62, 8.13, 9.3], [5.17, 3.64, 2.94], [1.88, 1.31, 7.33], [9.11, 5.75, 9.31], [5.63, 2.08, 0.31], [0.99, 9.37, 0.82], [9.46, 7.22, 7.18], [0.58, 4.91, 9.51], [5.95, 6.4, 3.1], [3.63, 1.57, 5.14], [1.59, 4.23, 1.08], [8.96, 7.34, 1.16], [3.72, 7.73, 1.93], [8.07, 8.77, 3.47], [10.09, 2.88, 4.48], [4.77, 7.24, 10.23], [8.1, 2.49, 2.21], [7.97, 3.0, 6.3], [7.18, 0.4, 9.32], [6.49, 10.82, 6.59], [8.11, 3.05, 9.27], [8.84, 4.97, 3.08], [3.4, 2.98, 9.61], [4.86, 4.29, 5.81], [4.07, 4.91, 0.66], [6.82, 5.35, 0.63], [0.55, 0.77, 2.24], [10.66, 8.67, 5.54], [10.32, 5.38, 5.5], [1.92, 7.11, 6.86], [4.75, 8.08, 7.88], [4.37, 10.35, 0.38], [4.62, 0.63, 3.05], [7.05, 7.55, 6.37], [1.91, 4.56, 5.85], [1.48, 10.63, 4.81], [5.8, 2.75, 7.68], [6.66, 1.76, 4.31], [3.62, 5.35, 8.57], [1.78, 2.88, 3.5], [1.85, 0.51, 9.87], [10.32, 10.74, 9.85], [6.75, 5.36, 7.97], [0.84, 6.85, 1.63], [4.28, 6.75, 5.4], [6.23, 8.38, 1.22], [2.1, 6.73, 10.24], [10.51, 2.44, 10.09]], "Si": [[0.02, 10.22, 1.85], [0.87, 9.19, 4.53]], "Ti": [[5.16, 5.14, 4.13], [8.45, 5.62, 1.43], [0.13, 3.88, 5.8], [2.52, 6.28, 5.31], [7.98, 6.86, 8.2], [6.53, 4.17, 6.63], [2.85, 10.57, 7.73], [0.93, 9.75, 9.87], [7.94, 9.04, 1.81], [9.77, 3.95, 9.2], [1.95, 8.11, 2.21], [3.49, 7.19, 8.95]]}}, "density": {"method": "The volume that VASP's r²SCAN+rVV10 gave after the learned potential's quench.", "known_error": "It was 4% from the measured density (root mean square) in 45 oxide glasses and dense films.", "g_per_cm3": 6.41}, "thermal_conductivity": {"method": "Calculated by the harmonic theory of Allen and Feldman, in r²SCAN+rVV10 without spin, by our plane-wave PAW DFT code. That relaxed the cell's atoms again at its volume, to 0.003 eV/Å, and found its force constants by perturbation theory, at 500 eV and Γ. They were interpolated to 4×4×4 wavevectors, with the long-ranged forces of the Born charges. A mode's diffusivity sums its couplings to the others by the heat flux, and we gave that sum's delta function a Gaussian's standard deviation of 1.1 meV, which is four spacings of the lower half of the modes. The modes have Bose–Einstein statistics, and the structure is frozen at every temperature. Anharmonicity, the long free paths of sound waves, any electrons' heat and a film's interfaces are left out.", "known_error": "It usually reads low, and it failed its check on films. For about 55 bulk oxide glasses at room temperature, it gave a median 0.8 of the measured value, and 0.65 to 1.1 for eight in ten. About a quarter of those were measured as diffusivities, which we multiplied by our own heat capacities. For 19 oxide and nitride films the median was 0.8 too, but that range was 0.5 to 1.6, and it predicted the changes between one laboratory's films no better than assuming none. In–Zn and In–Ga–Zn oxides read 0.45 to 0.75, and no oxide of Hf or Zr could be checked. Other temperatures are nearly unchecked, and the cold values can be much lower still, as Si₃N₄'s was at 100 K.", "cautions": ["Some of these results are doubtful; see the notes after them."], "at_300_k_w_per_m_k": 0.752, "along_x_y_and_z_at_300_k_w_per_m_k": [0.765, 0.745, 0.747], "by_temperature_w_per_m_k": {"100 K": 0.368, "150 K": 0.511, "200 K": 0.618, "250 K": 0.696, "300 K": 0.752, "400 K": 0.823, "500 K": 0.864, "600 K": 0.888}, "notes_on_the_results": {"cautions": ["In this cell, some interpolated modes away from Γ are imaginary, and are left out."]}}, "dielectric_response": {"method": "Perturbation theory in r²SCAN+rVV10 by our DFT code, on a shifted 2×2×2 mesh, with the ions' part from the harmonic modes at Γ. One soft mode can dominate that part in a cell.", "known_error": "These weren't themselves checked against measurements. In 356 oxide cells both constants were a median 2% above those of a method in VASP, whose static constant erred by about 25% against measured oxides. That one was 1.6 to 1.8 times too high for five of nine films with much La or Zr, and only 0.4 to 0.6 of the four highest measured constants, those of Nb₂O₅, SrTa₂O₆, LaLuO₃ and a bismuth borate.", "electronic_dielectric_constant": 4.36, "static_dielectric_constant": 23.2, "mean_born_charges_e": {"Hf": 5.07, "La": 4.43, "O": -2.47, "Si": 3.52, "Ti": 4.64}}, "run_times": ["r²SCAN+rVV10 relaxation, perturbation theory with a field and Allen–Feldman sums in our DFT code (99 atoms): 693 s on 16 vCPUs (AMD EPYC)."]}